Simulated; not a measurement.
{"material": "A free film of non-polar orthorhombic (Pbcn) HfO2 with (111) faces, 5 layers of cations thick, at +3% biaxial strain, bare", "series": ["A free film of non-polar orthorhombic (Pbcn) HfO2 with (111) faces, 5 layers of cations thick, bare. What changes is the strain.", "A free film of HfO2 with faces that come from the fluorite cube's {111}, 5 layers of cations thick, at +3% biaxial strain, bare. What changes is the phase and its face.", "A free film of a compound in the phase non-polar orthorhombic (Pbcn) with (111) faces, 5 layers of cations thick, at +3% biaxial strain, bare. What changes is the compound."], "method": "Plane-wave PAW DFT in VASP 6.6.1, with static nuclei and a 600 eV cutoff, on a neutral periodic film of Hf20O40 with 14 Å of vacuum and a dipole correction. It was cut from the crystal's r²SCAN+rVV10 structure (indexed on a cell of 4.899, 5.708 and 5.204 Å at 90.0°, 90.0° and 90.0°), with a face of 7.362 × 7.748 Å at 116.5°. Energies are on a 1×2 k-mesh that is shifted off Γ. Levels are on a 2×2 one with Γ, which can miss a band's edge, and so are HSE06's energies, as differences from r²SCAN+rVV10's. One-shot HSE06 is HSE06's energy and levels on r²SCAN+rVV10's orbitals, without self-consistency. There is no vibrational energy, substrate or electrode. The learned potential PET-MAD, with an electrostatic term of ours, relaxed 282 arrangements of a face on 1 cut between the layers of cations, with the inside held, and then 10 whole films. It also relaxed 19 starts made from the forms that like films take at another thickness or strain, in a smaller cell or in a like compound. With steps from PET-MAD, r²SCAN+rVV10 relaxed 2 structures, and this is the lowest that keeps the phase. The others ended -1.51 eV from it. No larger cell was searched, and no other phase unless this film or a like one fell into it. Every atom was free, with no symmetry. The other functionals' values are single points on that structure and on its crystal's. By our own marks, a film keeps its phase if at most a twentieth of its middle layers' bonds break, as few are new, and as vectors they lie within 0.35 Å of the crystal's on average. A bond that moves by over 1.2 Å counts as broken.", "known_errors": ["r²SCAN+rVV10's bare surface energies, as means over Wulff shapes, against 17 measured on oxides, nearly all by calorimetry on powders: 28% off on average (our mark is 25%), and 7 are too large in size; the changes between them are 79% off (mark 50%), and 37 of 49 go the right way. This missed our marks. The measurements disagree too: monoclinic ZrO2 has 3.45 J/m² by its heat of solution (Radha et al., 2009), and 1.93 by that of adsorbing water (Drazin and Castro, 2015).", "r²SCAN+rVV10's shifts of the outer atoms, against 18 from diffraction on TiO2, Al2O3, MgO and ZnO: 64% off on average (our mark is 40%), and 12 are too large in size; 16 of 18 have the right sign. This missed our marks.", "The crystals' ionisation energies in HSE06, one-shot or self-consistent, against 9 from photoemission on oxides and GaN: 7% off on average (our mark is 10%), and 3 are too large in size; the changes between them are 71% off (mark 50%), and 24 of 27 go the right way. This missed our marks.", "A search with twice the effort, from another seed, found a lower form, by over 0.02 J/m², in 0 of 40 bare films that keep their phase. The largest gain was 0.00 J/m², or 0% of their mean surface energy.", "The records give the forms so found, but a film with no such start may have missed as much.", "In PBEsol, Quantum ESPRESSO's energies for each area differ from VASP's by 1.1% on average, in 82 of our bare films.", "On average over the 348 of our bare HfO2 films that had both, one-shot HSE06 differs from self-consistent HSE06 by 0.3% in the energy for each area, +0.05 eV (+0.6%) in the ionisation energy and +0.13 eV (+2.5%) in the gap.", "Another code, our DFT code, with its own PAW files, puts the polar, antipolar and tetragonal crystals' r²SCAN+rVV10 energies over the monoclinic's within 2.1 meV per cation of VASP's, and within 3.5%."], "doubts": ["Some of these results are doubtful; see the notes after them."], "thickness_at_the_crystal's_density_nm": 1.47, "r²SCAN+rVV10_phase": "Of the 42 bonds that its middle has as cut, it has broken 0, and it has made 0 new. As vectors they lie 0.05 Å from the crystal's. The coordination there is 5.8. So it keeps its phase. It is only metastable, as another film that was found lies 1.51 eV a cell (75 meV per cation) lower in r²SCAN+rVV10, at the same lattice. Of the 42 bonds that that one's middle has as cut, it has broken 0, and it has made 6 new. As vectors they lie 0.44 Å from the crystal's. The coordination there is 6.5. So it has left its phase, as it was cut. Of the compound's crystals that we calculated, each turned and strained to fit, the nearest to its middle is monoclinic (P2₁/c), with the atoms a root-mean-square 0.09 Å off, and the next is non-polar orthorhombic (Pbcn), at 0.39 Å.", "energies": {"about": "The film's energy over that of its crystal under the same strain, for the area of its two faces, so it's their mean.", "surface_energy_J_per_m2": {"r²SCAN+rVV10": 1.673, "r²SCAN": 1.46, "PBEsol": 1.347, "LDA": 1.537, "one-shot HSE06": 1.329, "spread_as_percent_of_the_main_value": 21}, "the_compound's_usual_phase": "monoclinic (P2₁/c)", "the_film's_energy_over_that_phase's_crystal_meV_per_cation": {"r²SCAN+rVV10": 723.2, "r²SCAN": 616.8, "PBEsol": 625.0, "LDA": 772.1, "one-shot HSE06": 553.9}, "its_own_crystal's_part_of_that_meV_per_cation": {"r²SCAN+rVV10": 190.2, "r²SCAN": 151.6, "PBEsol": 195.9, "LDA": 282.4, "one-shot HSE06": 130.5}}, "r²SCAN+rVV10_stress": {"about": "The film's stress beyond its crystal's, as the mean of its two faces. It's positive where a face would shrink, and x is along the cell's first axis.", "surface_stress_N_per_m": {"xx": 0.74, "yy": 0.8, "xy": -0.71}, "the_crystal's_own_GPa": {"xx": 10.88, "yy": 9.23, "xy": -0.82}}, "levels_eV": {"the_top's_vacuum_over_the_bottom's": {"r²SCAN+rVV10": 0.0, "r²SCAN": 0.0, "PBEsol": 0.0, "LDA": 0.0}, "about_the_edges": "Against the vacuum beside each face. The film's own edges are its last filled and first empty levels, wherever in the film they lie. The crystal's edges are those of the bulk, placed by the mean potential at the middle layers' cations, so they leave out surface states and confinement.", "the_film's_own_edges": {"r²SCAN+rVV10": {"top": {"ionisation_energy": 6.86, "electron_affinity": 2.53}, "bottom": {"ionisation_energy": 6.86, "electron_affinity": 2.53}, "gap": 4.34}, "one-shot HSE06": {"top": {"ionisation_energy": 7.61, "electron_affinity": 2.06}, "bottom": {"ionisation_energy": 7.61, "electron_affinity": 2.06}, "gap": 5.56}}, "the_crystal's_edges": {"r²SCAN+rVV10": {"top": {"ionisation_energy": 7.6, "electron_affinity": 2.53}, "bottom": {"ionisation_energy": 7.6, "electron_affinity": 2.53}, "gap": 5.06}, "one-shot HSE06": {"top": {"ionisation_energy": 8.34, "electron_affinity": 2.07}, "bottom": {"ionisation_energy": 8.35, "electron_affinity": 2.07}, "gap": 6.28}}}, "r²SCAN+rVV10_structure": {"about": "Coordinations are Hoppe's effective ones, with their weighted bond lengths. An anion's charge is Bader's, with its hydrogens'. A face's anions are those down to 1.2 Å under its outer layer of cations.", "space_group_within_0.05_A": "P-1", "its_cut_leaves_two_like_faces": true, "the_crystal": {"coordination": 5.8, "bond_A": 2.099, "bader_charge_e": 2.67, "anions": ["8 O on 3 cations at 2.11 Å, -1.34 e"]}, "layers_of_cations_from_the_top": {"coordination": [4.7, 5.8, 5.8, 5.8, 4.7], "bond_A": [2.052, 2.097, 2.097, 2.097, 2.052], "bader_charge_e": [2.61, 2.67, 2.67, 2.67, 2.61]}, "spacings_between_them_A": [2.954, 2.959, 2.959, 2.954], "their_changes_from_the_crystal's_percent": [0.2, 0.3, 0.3, 0.2], "each_face's_anions_and_any_foreign_ones_inside": {"top": ["3 O on 2 cations at 1.98 Å, -1.25 e", "4 O on 3 cations at 2.15 Å, -1.36 e"], "bottom": ["3 O on 2 cations at 1.98 Å, -1.25 e", "4 O on 3 cations at 2.15 Å, -1.36 e"]}, "cell_A": [[7.362, 0.0, 0.0], [-3.459, 6.933, 0.0], [0.0, 0.0, 28.1]], "fractional_positions": {"O": "0.7755 0.8212 0.7517; 0.4204 0.8626 0.7391; 0.2280 0.1384 0.7372; 0.8142 0.2172 0.7197; 0.6272 0.4456 0.7137; 0.2055 0.5071 0.6879; 0.0285 0.7958 0.6786; 0.6690 0.8431 0.6639; 0.4395 0.0974 0.6486; 0.0725 0.1331 0.6385; 0.8778 0.4224 0.6305; 0.4712 0.4862 0.6097; 0.2883 0.7267 0.6014; 0.8733 0.7898 0.5801; 0.6913 0.0830 0.5720; 0.3204 0.1142 0.5618; 0.0967 0.3773 0.5449; 0.7308 0.4131 0.5315; 0.5458 0.7014 0.5241; 0.1326 0.7662 0.5042; 0.9519 0.0061 0.4958; 0.5387 0.0708 0.4759; 0.3537 0.3592 0.4685; 0.9877 0.3949 0.4551; 0.7640 0.6580 0.4382; 0.3931 0.6892 0.4280; 0.2111 0.9825 0.4199; 0.7961 0.0455 0.3986; 0.6131 0.2860 0.3903; 0.2066 0.3498 0.3695; 0.0119 0.6391 0.3615; 0.6450 0.6747 0.3514; 0.4154 0.9289 0.3361; 0.0559 0.9764 0.3214; 0.8788 0.2651 0.3121; 0.4572 0.3265 0.2863; 0.2701 0.5549 0.2802; 0.8564 0.6337 0.2628; 0.6640 0.9096 0.2609; 0.3089 0.9508 0.2483", "Hf": "0.4814 0.1268 0.7183; 0.5193 0.6759 0.7170; 0.9535 0.0304 0.7092; 0.9224 0.5088 0.6973; 0.1665 0.4087 0.6170; 0.1493 0.9082 0.6144; 0.5942 0.2980 0.5954; 0.5964 0.8065 0.5944; 0.8232 0.6912 0.5093; 0.8248 0.1924 0.5067; 0.2596 0.5798 0.4933; 0.2613 0.0811 0.4907; 0.4879 0.9657 0.4056; 0.4902 0.4742 0.4046; 0.9351 0.8640 0.3856; 0.9179 0.3635 0.3830; 0.1620 0.2633 0.3027; 0.1309 0.7417 0.2908; 0.5651 0.0962 0.2831; 0.6030 0.6453 0.2817"}}, "notes_on_the_results": {"doubts": ["Any faces with which it leaves its phase are passed over, so its faces needn't be those that it has at other thicknesses.", "No barrier towards the lower film was calculated, so this one may only rest on a shoulder on the way there."]}, "run_times": ["a crystal's r²SCAN+rVV10 relaxation in VASP, with steps from PET-MAD, 3 runs (12 to 24 atoms): 415 to 482 s each on 16 vCPUs (AMD EPYC).", "a crystal's r²SCAN+rVV10 relaxation in VASP, with steps from PET-MAD, 7 runs (12 atoms): 264 to 1,031 s each on 8 vCPUs (AMD EPYC).", "a search of the faces with the learned potential PET-MAD, 2 runs (60 atoms): 201 to 285 s each on 16 vCPUs (AMD EPYC).", "a film's r²SCAN+rVV10 relaxation in VASP, with steps from PET-MAD, 2 runs (60 atoms): 758 to 900 s each on 16 vCPUs (AMD EPYC, Intel Xeon).", "relaxations with the learned potential PET-MAD, 2 runs (60 atoms): 58 to 121 s each on 8 vCPUs (AMD EPYC, Intel Xeon).", "a film's single points in VASP, in r²SCAN+rVV10, r²SCAN, PBEsol and the LDA, with Bader's charges by critic2 (60 atoms): 1,020 s on 16 vCPUs (AMD EPYC).", "a film's one-shot HSE06 single point in VASP, after one in r²SCAN+rVV10 (60 atoms): 757 s on 32 vCPUs (AMD EPYC).", "a crystal's single points in VASP, in r²SCAN+rVV10, r²SCAN, PBEsol and the LDA, with Bader's charges by critic2, 2 runs (12 atoms): 211 to 280 s each on 8 vCPUs (AMD EPYC).", "a crystal's one-shot HSE06 single point in VASP, after one in r²SCAN+rVV10, 4 runs (12 atoms): 135 to 275 s each on 8 vCPUs (AMD EPYC).", "a crystal's single points in VASP, in r²SCAN+rVV10, r²SCAN, PBEsol and the LDA, with Bader's charges by critic2, 2 runs (12 atoms): 176 to 228 s each on 16 vCPUs (AMD EPYC)."]}